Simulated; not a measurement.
{"formula": "K2Zr(OH)6", "space_group": "R-3", "property": "electric field gradients and quadrupole couplings", "method": {"name": "r²SCAN", "program": "dft", "known_error": "In our tests on 74 crystals, 83 quadrupole couplings of various elements lay typically 10% from the measured ones, and within 25% four times in five, though small ones can be far off."}, "notes": ["The gradients are for atoms at rest. Vzz is the tensor's principal value of largest size. A coupling is the size of eQVzz/h, for the isotope's tabulated quadrupole moment Q (Stone, IAEA, INDC(NDS)-0833, 2021).", "Our tests had no ²H. Where water or a CH₃, NH₃ or NH₄ group turns, a measured coupling is an average, and can be far smaller.", "The remaining notes are on the crystal's structure and ground state.", "The gap in r²SCAN is typically 20 to 30% too narrow, by our tests."], "values": {"sites": {"K": {"Vzz_1e21_V_per_m2": -1.18, "asymmetry": 0.0, "Vzz_axis": "along c", "isotope": "39K", "quadrupole_coupling_size_MHz": 1.73, "highest_NQR_line_MHz": 0.863}, "Zr": {"Vzz_1e21_V_per_m2": -2.06, "asymmetry": 0.0, "isotope": "91Zr", "quadrupole_coupling_size_MHz": 8.76, "highest_NQR_line_MHz": 2.63}, "O": {"Vzz_1e21_V_per_m2": 10.5, "asymmetry": 0.15, "isotope": "17O", "quadrupole_coupling_size_MHz": 6.49, "highest_NQR_line_MHz": 1.94}, "H": {"Vzz_1e21_V_per_m2": 3.5, "asymmetry": 0.01, "isotope": "2H", "quadrupole_coupling_size_MHz": 0.242, "highest_NQR_line_MHz": 0.182}}}, "structure": {"cell": {"a": 6.626, "c": 12.612}, "sites": [["K", "6c", 0, 0, 0.289], ["Zr", "3a", 0, 0, 0], ["O", "18f", 0.0365, 0.4705, 0.762], ["H", "18f", 0.0094, 0.4419, 0.1907]], "relaxed_in": "r²SCAN", "starting_structure": "a calculated one from the Open Quantum Materials Database"}, "ground_state": {"method": "r²SCAN", "program": "dft", "energy_above_hull_meV_per_atom": 5, "magnetic_order": "none"}, "run_times": {"this_property": ["r²SCAN single point with electric field gradients (15 atoms, 7×7×7 k-mesh): 13 s on 4 vCPUs (Intel Xeon)."]}}